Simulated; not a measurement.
{"formula": "LuRu2Si2", "space_group": "I4/mmm", "property": "optical response and colour of a metal", "method": {"name": "r²SCAN", "program": "dft", "known_error": "In our tests on 21 metals, its reflectance near 633 nm missed the measured one by 4 percentage points in the median, but by 19 to 28 in copper, TiN and AuAl₂, and in an earlier test by 38 in VN."}, "notes": ["The spectrum is that of independent particles, without local fields or spin–orbit coupling. The free electrons' damping isn't calculated, but taken as 0.1 eV. The transitions between bands are smeared by 0.1 eV, and their lifetimes, which would smooth peaks and dips, are left out.", "A reflectance is a flat surface's at normal incidence, and the colour is that of its mirror reflection in daylight. They and ε are means over polarisations. The film is free-standing and has that mean ε, and the sunlight is AM1.5G. The sphere is far smaller than the wavelength, and a value for a range is a mean over photon energy.", "The lowest plasmon is taken as the first energy at which ε₁ rises through zero with an ε₂ under 2, or under 5 if that zero is sharp. The strongest peak of energy loss can lie far higher. Over 8 eV ε₁ often grazes zero, so the plasmon can be many eV wide, and another zero could have counted. Its energy hasn't been tested against measurement."], "structure": {"cell": {"a": 4.14, "c": 9.404}, "sites": [["Lu", "2a", 0, 0, 0], ["Ru", "4d", 0, 0.5, 0.25], ["Si", "4e", 0, 0, 0.3693]], "relaxed_in": "r²SCAN", "starting_structure": "a measured one from the Crystallography Open Database"}, "values": {"unscreened_plasma_energy_of_free_electrons_eV": 4.68, "least_unscreened_plasma_energy_over_polarisations_eV": 4.32, "polarisation_of_plasmon_and_onset": "along c", "lowest_plasmon_eV": 18.46, "interband_onset_eV": null, "reflectance_percent": {"450 nm": 40, "550 nm": 46, "633 nm": 46, "650 nm": 46}, "permittivity_at_633_nm": {"ε1": 5.9, "ε2": 15}, "interband_ε2": {"0.5 eV": 38, "0.75 eV": 31, "1 eV": 25, "1.25 eV": 17, "1.5 eV": 9.9, "2 eV": 15, "3 eV": 10, "5 eV": 8.3}, "colour_CIELAB": {"L*": 73, "a*": -2, "b*": 6, "C*": 6}, "sunlight_absorbed_by_an_opaque_piece_percent": 47, "daylight_through_a_10_nm_film_percent": 31, "width_of_hyperbolic_range_eV": 0.0, "absorption_of_a_small_sphere_in_water_um2_per_um3": {"400 to 700 nm": 18, "700 to 1350 nm": 8.0}, "mean_interband_ε2_from_800_to_2500_nm": 24}, "ground_state": {"method": "r²SCAN", "program": "dft", "energy_above_hull_meV_per_atom": 0, "magnetic_order": "none"}, "notes_on_the_results": {"notes": ["The free electrons' plasma energy is 4.68 eV (4.3 across c and 5.3 along c). The plasmon is given for light polarised along c, where the crystal conducts best. That polarisation's ε₁ first rises through zero at 2.56 eV, but with an ε₂ of 6.5 that is too damped to count as a plasmon. The lowest zero that is sharp, or has little loss, is the plasmon at 18.46 eV.", "Up to 8 eV, the mean ε₂ of the transitions between bands has local peaks of 41 at 0.6 eV and 15 at 2.1 eV. For light polarised along c, the ε₂ of the transitions between bands is already over 1 at 0.3 eV, the lowest energy that is looked at, so no onset is given. A clear window, in which it stays under 1 just above the plasmon, is looked for only where the plasmon lies under 5 eV.", "At 633 nm, by axis, ε is 10 + 17i across c and −2.5 + 9.4i along c.", "The absorption of a small sphere of it in water has no strong, clear peak between 0.5 and 5 eV, but rises to 42 μm² per μm³ by 5 eV. The sphere's plasmon needs ε₁ near −3.5 and a small ε₂.", "From 1.43 eV to 2.56 eV, ε₁ is negative for one polarisation and positive for another, and that is the widest of several such stretches. But to count as hyperbolic it has to be larger in size than ε₂ in both, and no such range is 0.05 eV wide. Within that stretch it comes nearest at 1.67 eV, where ε is 7.4 + 11i across c and −7.0 + 10i along c."]}, "run_times": {"this_property": ["r²SCAN single point with independent-particle optics (5 atoms, 864 k-points, 40 empty bands): 95 s on 4 vCPUs (AMD EPYC)."]}}